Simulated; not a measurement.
{"formula": "BiCoSe", "space_group": "P2_13", "property": "refractive index and optical absorption", "method": {"name": "r²SCAN with spin–orbit coupling, by independent particles, with the shift that would give HSE06's gap without the coupling, and without excitons, local fields or phonons", "program": "dft", "known_error": "In our tests it missed 15 measured gaps of compounds of Tl, Pb or Bi by 0.4 eV on average, mostly too low, and eight refractive indices were 4% too high."}, "notes": ["Each transition is smeared by 0.1 eV, which limits how well an onset is placed.", "The onsets share the error of HSE06's gap. In our tests on eight compounds of Cr, Fe, Co or Ni without moments, HSE06's gap was always wider than the measured one, by 0.5 to 2.3 eV, about as much as it lay above plain r²SCAN's.", "The remaining notes are on the crystal's structure and ground state.", "Without spin–orbit coupling, the gap in r²SCAN of a compound of Pb, Bi or Po can be far wider than the real one, as it is in PbTe and Bi₂Te₃.", "With spin–orbit coupling a gap in r²SCAN is usually too narrow, so it needn't be nearer the real one than the gap without.", "r²SCAN puts the magnetic metals Cr, Fe and Co too low in energy beside many of their compounds, so this crystal's energy above the hull may be too high."], "caution": "Some of these results are doubtful; see the notes after them.", "structure": {"cell": {"a": 6.133}, "sites": [["Bi", "4a", 0.3658, 0.3658, 0.3658], ["Co", "4a", 0.0172, 0.0172, 0.0172], ["Se", "4a", 0.6257, 0.6257, 0.6257]], "relaxed_in": "r²SCAN", "starting_structure": "a calculated one from the Alexandria database"}, "values": {"refractive_index_at_long_wavelengths": 5.15, "electronic_permittivity": 26.5, "refractive_index_at_589_nm": 4.54, "abbe_number": null, "onset_of_direct_absorption_at_1_per_μm_eV": 0.88, "onset_above_band_gap_eV": 0.17, "onset_of_direct_absorption_at_10_per_μm_eV": 1.11, "direct_absorption_at_589_nm_per_μm": 67, "efficiency_of_an_ideal_solar_cell_0.5_μm_thick_by_direct_absorption_percent": 20.4}, "ground_state": {"method": "r²SCAN", "program": "dft", "energy_above_hull_meV_per_atom": 115, "magnetic_order": "none"}, "notes_on_the_results": {"notes": ["Every transition is moved up by 0.39 eV, which without the coupling would make the least direct gap 0.94 eV, as in HSE06. The coupling narrows r²SCAN's least direct gap by 0.06 eV, to 0.48 eV, which the shift makes 0.88 eV. It narrows r²SCAN's band gap by 0.12 eV, and the same change turns the 0.82 eV in HSE06 into 0.71 eV.", "Up to 8 eV, the mean ε₂, smoothed by 0.1 eV, has a peak of 32 at 1.8 eV.", "Light of 589 nm lies above the direct gap, so the index there is the real part of a complex one, which we haven't tested and which can change fast with the wavelength. The index doesn't rise from 656 nm to 486, where it is 5.15 and 3.95, so it has no Abbe number.", "Sunlight (AM1.5G) offers 60.4 mA/cm² above the band gap of 0.71 eV, of which a film 500 nm thick on a mirror, with no reflection at its front, absorbs 52.1 by direct transitions. With only the radiative loss of a perfect absorber with that gap, a film's efficiency would be 20.4%.", "Without the coupling, by the same functional and shift, absorption would reach 1 per μm at 0.94 eV, which is 0.12 eV above its band gap of 0.82 eV; at 589 nm the absorption would be 60 per μm and the index 4.78; a film's efficiency would be 25.5%.", "The coupling could be strong enough here to have inverted the bands, which this crystal's symmetry wouldn't show. If it has, this isn't an ordinary insulator's spectrum.", "The remaining notes are on the crystal's structure and ground state.", "Learned potentials relaxed some other structures of this formula and put them higher, and DFT didn't calculate them, so one may still be lower."]}, "run_times": {"this_property": ["HSE06 single point with band energies (12 atoms, 54 k-points, bands at 5 k-points): 28 s on 16 vCPUs (AMD EPYC).", "HSE06 single point (12 atoms, 54 k-points): 21 s on 16 vCPUs (AMD EPYC).", "r²SCAN+SOC single point with band energies (12 atoms, 54 k-points, with a search for the band edges over many further k-points): 15 s on 16 vCPUs (AMD EPYC).", "r²SCAN+SOC ground state and band symmetries (12 atoms, 4×4×4 k-mesh): 83 s on 16 vCPUs (Intel Xeon).", "r²SCAN+SOC single point with independent-particle optics (12 atoms, 108 k-points, 6,912-point k-mesh for the optics, 324 bands): 22 min on 16 vCPUs (Intel Xeon).", "r²SCAN single point with independent-particle optics (12 atoms, 108 k-points, 6,912-point k-mesh for the optics, 162 bands): 2.0 min on 16 vCPUs (Intel Xeon).", "r²SCAN single point with independent-particle optics (12 atoms, 128 k-points, 162 bands, k·p interpolation between the k-points): 66 s on 4 vCPUs (Intel Xeon).", "Together these used 7.1 vCPU-hours."]}}